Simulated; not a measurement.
{"film": "Ti5Si3", "face": "Ti₅Si₃(0001)", "precursor": "TiCpCl3", "co_reactants": ["SiH3CH3"], "abbreviations": {"CpH": "cyclopentadiene, C5H6", "Cp": "cyclopentadienyl, C5H5"}, "about": "A calculated cycle of thermal atomic layer deposition (ALD), in growth on one face of the film itself, so it says nothing of nucleation on another material. Its values are calculated, and use a measurement only where they say so. The precursor and the process may never have been tried, and volatility wasn't calculated. * marks an adsorbed species, (g) a gas and (s) a solid. Formulas show which atoms are joined, and no multiple bonds.", "caveat": "In rev-vdW-DF2's tests of this slab with Cl, CO and an adatom, a finer k-mesh than the energies' moved an energy of adsorption by up to 0.005 eV (0.2%), and more held layers by 0.08 eV (3.8%), where the percentages are of those energies' mean size. The moments lie in the slab's held underside, and the calculated crystal has none. They vary by a few μB a cell with the method and the k-mesh, at little cost in energy. r²SCAN+rVV10 would make the clean slab a stronger magnet, and 10 meV an atom lower than without spin, but that state isn't used.", "series": ["Thermal ALD on Ti₅Si₃(0001) with SiH3CH3, in which the metal's precursor changes", "Thermal ALD on Ti₅Si₃(0001) from TiCpCl3, in which the co-reactant changes", "Thermal ALD from TiCpCl3 and SiH3CH3, in which the film or its face changes"], "conditions": "TiCpCl3 at 10 Pa for 2 s, then SiH3CH3 at 100 Pa for 10 s, each followed by 5 s in vacuum.", "method": {"slab": "The slab was cut from the crystal at rev-vdW-DF2's lattice (a = 7.444, c = 5.105 Å), and is 7.7 Å thick, with its lowest 53% of atoms held and Si and Ti outermost. In rev-vdW-DF2 it had the lowest surface energy of 13 endings of 3 low-index faces that aren't polar, each in its smallest cell, at chemical potentials midway between those of the film's equilibria with its two neighbouring solids. It's a magnet in rev-vdW-DF2, with up to 0.3 μB on an atom, and the learned potentials that proposed its structures take no spin.", "dft": "Plane-wave PAW DFT in our DFT code. Each adsorbed fragment and each step was calculated alone on a slab about 11 to 14 Å wide. Learned potentials proposed poses and paths, and rev-vdW-DF2 gave the structures and the adsorbates' harmonic vibrations. r²SCAN+rVV10, optB88-vdW and RPBE are single points on those. optB88-vdW is close kin to rev-vdW-DF2, so their agreement shows little. RPBE has no dispersion, and can leave a molecule unbound on those structures, which acts as a false barrier to its landing, so its kinetics means little for bulky precursors. r²SCAN+rVV10 would make this slab a magnet, so for states with a moment it ran without spin, and rev-vdW-DF2's change with spin was added. ", "network": "The steps were listed by rule: the loss of each ligand, the scissions of small fragments, chosen transfers of H and of ligands, and the ways to volatile products. A step outside that list may be faster. A metal complex or silane that any of our cycles doses is taken only in the pose in which it lands, even where a step makes it on the face. Some have a form that is lower by 0.2 to about 2 eV, so such a step can be far too slow. A larger ligand breaks down only by the one or two routes that a rough search with the learned potential PET-MAD found easiest, and takes H in one order. That choice matters: for one Ru precursor, adding other cycles' carbon fragments cut the growth 7 to 600 times, and the precursor's own deposition thousands of times.", "rates": "Harmonic transition-state theory, on the adsorbates' own modes less a saddle's lowest, with those under 50 cm⁻¹ raised to that, and ideal gases with their full entropy. There's no tunnelling, and equivalent paths count once. Diffusion and a molecule's landing in its adsorbed state are assumed to have no barrier. An atom joins or leaves a solid, with no barrier, as a bare adatom. On a flat face a lone one usually lies well above the solid, so the last ligand may leave more easily at a real step or island. A metal atom can also do so with one of the face's O, as at a kink, and in a further run with one halogen. Either can give etching, which may or may not be real. Where DFT's layers of a compound film's own elements, or of Al or Zn, gather into islands, atoms also pass straight between those and the solids, which can speed etching as well as growth, though a step's values are a lone adatom's. Other atoms first have to leave theirs.", "simulation": "Our own mean-field rate equations, with 15 sites a nm² and nothing fitted to measurements, ran from the clean face for up to 100 cycles. Residues can go on building up for thousands, so even a growth that isn't marked as still changing may later fall, or stop. By-products never return, one with a metal, Si or B but no C or H leaves no faster than its vapour pressure in that functional allows (where it isn't also a reactant, and the calculated solids and 100 Pa of O2 can make it up; RPBE's is often many powers of ten above the others', and can give false etching), and the face keeps its structure. In a cycle, residues stay on top and block the face, and a solid that their chemical potentials favour is only noted. The precursor was also run by itself, on the steps that all its cycles on this face share, and once more with its metal's carbides, nitrides, oxides and phosphides free to grow and one atomic layer of the film within reach. Any carbon of its own can also become graphite, with no barrier, in a third such run, and in no other. In those three its own O, and its N except on a nitride, are crowded as its other fragments are. No other solid has a surface of its own, so the model can miss the growth of an oxide that ends a real window. The cycles ended sooner only where they repeated exactly, or were very slow to integrate. Any others are marked as still changing if their deposit varied by over 5% plus 0.005 atoms a nm² in the last 30, unless they swing. A swing's mean can depend on the time steps. The metal and each calculated compound of the film's two elements can grow, with no barrier to nucleation or to mixing, though a bare metal atom reaches a compound only through its pure solid, and one atomic layer of the earlier film can react in each cycle, or in the whole of a reactant's run by itself. Many windows rest on that depth. Si or B that nothing takes up stays adsorbed, so its dose limits itself by assumption. Bare foreign adatoms that are under 1e-20 a site name no solid, unless the face also holds islands of them, or bare carbon chains.", "crowding": "A fragment's binding weakens as in DFT's layers of it, or of one with the same two or more atoms other than H, and steeply beyond the densest, which a small cell can make too sharp for a large ligand. Any other, and NH3, is raised by the layer's spreading pressure times its van der Waals footprint, and if it's volatile by at most its binding. Any attraction in DFT's layers is left out, unless single atoms gather into islands. A gas with a calculated vapour pressure counts as volatile above 1e-4 Pa, a sharp switch that can itself start or stop the growth. Only this cycle's own layers lend their curves, so another cycle on this face may crowd the same fragment differently. A molecule that may lie on top of the layer takes almost no room, so one that evaporates slowly can pile up past a layer. A metal complex's saddle is raised as its reactants are, and any other by the mean of its two sides. There are no hydrogen bonds between unlike species, so NH3 and H2O are hindered too much. In 5678 of our rev-vdW-DF2 calculations of a fragment or a saddle in a layer of another, made after this rule was chosen, the mean rise was 0.52 eV, and 0.80 eV by this rule, whose mean error was 0.50 eV (77% of the rises' mean size). 40% of those layers were of O, CO, Cl or F, and 75% on pure metals. A full layer can jam, since a step's products need their whole size in it, which can give a false lack of growth. Growth can be very sensitive to those sizes: making one residue 7% smaller cut one cycle's a hundredfold, and giving fragments that differ only in H their own sizes, in place of one, moved some onsets by over 200 K, in several functionals alike. The model also assumes that H crowds only H, that bare metal atoms crowd only each other, that a co-reactant's own O, N, halogen, Si, B, Al or Zn species crowd only each other (but for O beside a halide or oxide precursor), and that all the rest crowd each other. In DFT's layers those groups do crowd each other. The assumption stands in for a real layer's defects and for reactions on top of it, so the groups' amounts can add up to more than a real face holds. One further run has a single group. Where a layer was calculated in two cells, and its lone fragment binds more strongly in the wider one than in the narrower, that gain is left out, as is any smaller repulsion."}, "checks_against_measurements": ["This model missed our pass mark against published processes (70% of each outcome right, and temperatures within 50 K, better than guessing their median and 75% in order). So did an earlier version, whose cases guided its changes. It ran at its own doses, on flat faces, and is fitted to no case, but wasn't built blind to any. Growth counted, self-limited or not, at any temperature that the paper tried, unless one foreign solid stayed favoured. The figures are rev-vdW-DF2's. Its new cases are too few for a pass. Of 6 processes that grew the metal, it grew it in 3, but all of those are just old cases with one more dose. In 6 that grew an oxide or a nitride, it grew no metal, but nothing else either. For 7 precursors, its temperatures of decomposition were a mean 219 K from the published ones (42% of the absolute temperature; +162 K with its sign), or 120 K (23%; +40 K) if their carbon can become graphite, against 85 K for guessing their median. Many of the published ones are only upper bounds, and one is disputed. On the old cases, which are no test of the changes, it grew the metal in 19 of the 24 that did (RPBE in 4, and rev-vdW-DF2 in 2 if every adsorbate crowds every other), and wrongly in 3 of the 11 that didn't. It was off by 78 K (16%; +58 K) in 18 lowest reported temperatures of growth, against 47 K for guessing, and by 267 K (50%; +255 K) in 8 of decomposition, or 126 K (24%; +37 K) with graphite, against 86 K. Temperatures outside 50 to 650 °C count as those ends, and without graphite 9 of the 15 precursors didn't decompose below 650 °C. Most of the processes that grew the metal burn the ligands of Ru, Rh or Ir, and none confirms the model's growth from a chloride, or of a silicide or an aluminide.", "The model also missed our pass mark on published processes for Co, Cu, Ni, Pt, W and four nitrides, with no silicide or aluminide among them. They were listed beforehand, but the model was then changed after runs on closely related cycles, and a few weren't calculated. In rev-vdW-DF2 it grew the metal in 13 of 15 that did (7 if every adsorbate crowds every other, and 4 in RPBE), though two of those were only a Cu precursor's own decomposition. The count stayed at 13 until more of nitrogen's steps were added, which made it 14, but that came after these results had been seen, so the gain is no test. It grew the metal in just 2 of 12 more that had been set aside as poorer tests. It grew a conducting nitride in 2 of 10 that did, and only from 450 °C. Of 28 that gave an oxide, another nitride or nothing, it wrongly grew the conductor in 11 (4 with that crowding), and nothing in 14. With O₂ or O₃ as the only co-reactant, all 12 processes of Co, Cu, Ni and W really gave oxides, but it gave the metal in 7. It was off by a mean 122 K (23% of the absolute temperature; +89 K with its sign) in 11 lowest reported temperatures of growth, most of all on the nitrides, against 79 K for guessing their median. In 11 temperatures of decomposition, many only bounds and none on Cu or Ni, it was off by 264 K (51%; +264 K), or 135 K (26%; +84 K) with graphite, against 66 K. Those figures count as 650 °C the 2 that didn't grow below that, and the 7 that didn't decompose (1 with graphite).", "Against the tabulated enthalpies of 26 whole reactions of 12 precursors (halides, carbonyls and RuO₄), for each molecule of precursor, the mean absolute error was 1.57 eV (47% of the mean size) in rev-vdW-DF2, 1.59 (47%) in r²SCAN+rVV10, 1.94 (57%) in optB88-vdW and 1.76 (52%) in RPBE. Every one was too far uphill in every method, so the methods' spread doesn't show this error. VASP repeated three of them in all but RPBE, and was a further 0.05 to 0.36 eV uphill (2% to 13% of the error). In rev-vdW-DF2, 93 differences between them of over 0.3 eV (5.1 on average) were 15% off, and 95% had the right sign. So rev-vdW-DF2 missed our pass mark (0.5 eV and 15%). For 3 that burn two precursors' ligands, the mean absolute error was 5.53 eV (8.9% of the mean size) in rev-vdW-DF2, 4.46 (7.1%) in r²SCAN+rVV10, 5.67 (9.1%) in optB88-vdW and 4.88 (7.8%) in RPBE. So rev-vdW-DF2 missed our pass mark (the same).", "Against 15 barriers of small molecules on Ru, Rh, Ir and NiAl, derived from measurements (three are those of functionals that match molecular beams, one of them RPBE), the mean absolute error was 0.41 eV (46% of the mean size) in rev-vdW-DF2, 0.50 (55%) in r²SCAN+rVV10, 0.35 (39%) in optB88-vdW and 0.16 (18%) in RPBE. On average rev-vdW-DF2 put the 7 from the gas 0.56 eV (77%) too low, the 5 splittings on the surface 0.29 eV (31%) too low and the 3 recombinations 0.28 eV (22%) too high. In rev-vdW-DF2, 29 differences between them of over 0.2 eV (0.87 on average) were 58% off, and 86% had the right sign. So rev-vdW-DF2 missed our pass mark (0.2 eV and 25%, with differences under 50% off and 85% right in sign). RPBE met it. Trends between faces are barely tested. No measured case had a halogen, a precursor or a large ligand, or was on Mo or a silicide.", "Against 9 binding energies of H, O and small molecules on Ru, Rh and Ir, derived from measurements, the mean absolute error was 0.33 eV (29% of the mean size) in rev-vdW-DF2, 0.49 (43%) in r²SCAN+rVV10, 0.33 (29%) in optB88-vdW and 0.29 (25%) in RPBE. In rev-vdW-DF2, all of them were too strong. RPBE's error is mostly that of NH₃ and two alkanes, which it binds too weakly or not at all. In rev-vdW-DF2, 7 differences between them of over 0.2 eV (0.61 on average) were 25% off, and 100% had the right sign. So rev-vdW-DF2 missed our pass mark (0.2 eV and 25%, with differences under 50% off and 85% right in sign). Trends between faces are barely tested. No measured case had a halogen, a precursor or a large ligand, or was on Mo or a compound."], "this_network": {"fragments": 75, "steps": {"with a saddle": 93, "with no saddle on their lowest proposed path": 10, "with an estimated top": 7, "dropped, since a fragment of theirs falls apart by itself": 1}, "layers": 14}, "how_steps_are_given": "Each functional's list is the reaction energy and the barrier (electronic, in eV), and log10 of the rate constant per second at 200, 300 and 400 °C. All are for the bare face, and count from reactants that lie apart, so crowding changes them. A rate is the constant times each reactant's coverage, and a landing's is for one site at its dose's pressure. The bonds and the prefactor are rev-vdW-DF2's, and the prefactor goes with the electronic barrier at 300 °C. The lists of fastest steps rank only scissions, chosen transfers and desorption, and not additions or most other reverse steps, which may be faster.", "cycle": {"simulation": "rev-vdW-DF2's at 400 °C", "outcome": "no growth of Ti5Si3, with solid SiC favoured", "route": "A closed route for one unit of film, which doesn't run at any useful rate. It's pieced together from the commonest steps in any of that simulation's cycles, with a preference for taking up a co-reactant and for ordinary by-products.", "net": {"reaction": "5 TiCpCl3(g) + 7 SiH3CH3(g) → Ti5Si3(s) + 5 CpH(g) + 7/2 C2H4(g) + 4 SiH3Cl(g) + 11 HCl(g)", "electronic energy, and free energy at 200, 300 and 400 °C with each gas at 1 bar, in eV": {"rev-vdW-DF2": [20.97, 13.11, 11.62, 10.14], "r²SCAN+rVV10": [22.96, 15.09, 13.61, 12.13], "optB88-vdW": [22.35, 14.49, 13.0, 11.52], "RPBE": [19.48, 11.62, 10.13, 8.65]}, "agreement": "The functionals agree on the sign at 300 °C, where they differ by up to 3.48 eV, or 29% of its mean size.", "by_other_methods": {"about": "Enthalpy at 298 K, partly from measurement. The gases and the solid's free atoms are in each method, in Gaussians, with rev-vdW-DF2's vibrations. The atoms condense by their elements' measured enthalpies of sublimation (CRC Handbook, 2000), and a compound forms from its elements in rev-vdW-DF2. It has no spin–orbit coupling, whose lowering of a heavy atom would put deposition further downhill. No rate or simulation uses it. Against the tabulated enthalpies of 12 reductions of gaseous halides and oxides by H₂, the mean absolute error was 0.46 eV (20% of the mean size) in ωB97M-V, 0.55 (23%) in ωB97M(2) and 0.35 (15%) in CCSD(T). So ωB97M-V missed our pass mark (0.5 eV and 15%). On the 26 reactions by which the slabs' methods were checked, the mean absolute error was 0.72 eV (21% of the mean size) in ωB97M-V, 0.85 (25%) in ωB97M(2) and 0.32 (9.4%) in CCSD(T). On the 3 that burn ligands, the mean absolute error was 1.68 eV (2.7% of the mean size) in ωB97M-V, 1.68 (2.7%) in ωB97M(2) and 0.32 (2.1%) in CCSD(T) (on the 1 that gave a value). No scored case had Rh or Ir.", "enthalpy_at_25_°C_eV": {"CCSD(T)": 18.92, "ωB97M-V": 16.3, "ωB97M(2)": 19.01}}}, "doses": [{"dose": "TiCpCl3", "sum": "5 TiCpCl3(g) + 7 Si* + 8 H* → Ti5Si3(s) + 5 cyclo[CCCCHCH]* + 4 SiH3Cl(g) + 11 HCl(g)", "steps": [{"step": "TiCpCl3(g) → TiCpCl3*", "times": "5", "rev-vdW-DF2": [-2.57, 0.0, 3.7, 3.7, 3.7], "r²SCAN+rVV10": [-2.69, 0.0, 3.7, 3.7, 3.7], "optB88-vdW": [-2.6, 0.0, 3.7, 3.7, 3.7], "RPBE": [-1.03, 0.0, 3.7, 3.7, 3.7]}, {"step": "TiCpCl3* + H* → TiCpCl2* + HCl*", "times": "11", "note": "Its top isn't a converged saddle, but is held where a learned potential's was.", "rev-vdW-DF2": [1.06, 1.71, -4.1, -0.9, 1.3], "r²SCAN+rVV10": [1.28, 1.79, -5.0, -1.7, 0.7], "optB88-vdW": [1.28, 1.76, -4.7, -1.4, 0.9], "RPBE": [1.54, 1.9, -6.1, -2.6, -0.1], "log10_prefactor": 14.1}, {"step": "TiCpCl2* → TiCpCl* + Cl*", "times": "5", "rev-vdW-DF2": [-0.6, 0.41, 8.7, 9.4, 9.9], "r²SCAN+rVV10": [-0.71, 0.35, 9.4, 10.0, 10.4], "optB88-vdW": [-0.6, 0.37, 9.1, 9.7, 10.2], "RPBE": [-0.51, 0.35, 9.4, 10.0, 10.4], "bonds_at_the_saddle": "Ti–Cl 3.27 Å", "log10_prefactor": 13.0}, {"step": "TiCpCl* → Ti(Cp)* + Cl*", "times": "5", "rev-vdW-DF2": [-0.61, 0.44, 7.8, 8.8, 9.4], "r²SCAN+rVV10": [-0.62, 0.5, 7.1, 8.2, 9.0], "optB88-vdW": [-0.65, 0.42, 8.0, 8.9, 9.6], "RPBE": [-1.1, 0.11, 11.3, 11.7, 11.9], "bonds_at_the_saddle": "Ti–Cl 2.80 Å", "log10_prefactor": 12.6}, {"step": "TiCpCl2* + Cl* → TiCpCl3*, with no saddle by assumption", "times": "6", "note": "Many starts of TiCpCl3* fell apart as they relaxed on the learned potential PET-MAD, so the simulation lets it split and rejoin with no saddle, beside any path that has one. DFT didn't test that.", "reaction_energy_eV": {"rev-vdW-DF2": 2.63, "r²SCAN+rVV10": 2.61, "optB88-vdW": 2.4, "RPBE": 1.79}}, {"step": "Ti(Cp)* → Ti(cyclo[CCHCHCHCH])* + H*", "times": "5", "rev-vdW-DF2": [-0.74, 5.8, 6.9, 7.7], "r²SCAN+rVV10": [-0.78, 0.84, 5.1, 6.4, 7.3], "optB88-vdW": [-0.58, 0.88, 4.6, 6.0, 6.9], "RPBE": [-0.17, 1.09, 2.4, 4.2, 5.4], "bonds_at_the_saddle": "C–H 1.52 Å", "log10_prefactor": 13.7}, {"step": "Ti(cyclo[CCHCHCHCH])* → Ti* + cyclo[CCHCHCHCH]*", "times": "5", "rev-vdW-DF2": [0.32, 0.75, 4.6, 5.9, 6.9], "r²SCAN+rVV10": [0.43, 0.9, 3.0, 4.6, 5.8], "optB88-vdW": [0.36, 0.74, 4.7, 6.1, 7.1], "RPBE": [0.55, 0.95, 2.5, 4.3, 5.5], "bonds_at_the_saddle": "Ti–C 3.96 Å", "log10_prefactor": 12.6}, {"step": "cyclo[CCHCHCHCH]* → cyclo[CCCHCHCH]* + H*", "times": "5", "rev-vdW-DF2": [-1.62, 0.3, 10.9, 11.2, 11.5], "r²SCAN+rVV10": [-1.73, 0.31, 10.7, 11.1, 11.4], "optB88-vdW": [-1.61, 0.34, 10.4, 10.8, 11.1], "RPBE": [-1.49, 0.37, 10.1, 10.6, 10.9], "bonds_at_the_saddle": "C–H 1.44 Å", "log10_prefactor": 13.8}, {"step": "cyclo[CCCHCHCH]* → cyclo[CCCCHCH]* + H*", "times": "5", "rev-vdW-DF2": [-0.99, 1.29, 0.8, 2.9, 4.4], "r²SCAN+rVV10": [-1.05, 1.36, 0.0, 2.2, 3.8], "optB88-vdW": [-0.93, 1.37, -0.1, 2.2, 3.8], "RPBE": [-0.78, 1.44, -0.9, 1.5, 3.3], "bonds_at_the_saddle": "C–H 1.68 Å", "log10_prefactor": 14.2}, {"step": "HCl* → HCl(g)", "times": "11", "rev-vdW-DF2": [0.48, 0.48, 9.7, 10.4, 10.9], "r²SCAN+rVV10": [0.53, 0.53, 9.2, 10.0, 10.6], "optB88-vdW": [0.49, 0.49, 9.6, 10.4, 10.9], "RPBE": [0.08, 0.08, 13.0, 13.1, 13.1], "log10_prefactor": 14.7}, {"step": "Ti* → Ti(s)", "times": "5", "reaction_energy_eV": {"rev-vdW-DF2": 0.0, "r²SCAN+rVV10": -0.03, "optB88-vdW": -0.03, "RPBE": 0.03}}, {"step": "Ti(s) + Si* → TiSi(s)", "times": "5", "reaction_energy_eV": {"rev-vdW-DF2": -1.29, "r²SCAN+rVV10": -1.45, "optB88-vdW": -1.22, "RPBE": -1.39}}, {"step": "5/2 TiSi(s) → 1/2 Ti5Si3(s) + Si*", "times": "2", "reaction_energy_eV": {"rev-vdW-DF2": 0.51, "r²SCAN+rVV10": 0.6, "optB88-vdW": 0.47, "RPBE": 0.6}}, {"step": "Si* + H* → SiH*", "times": "4", "rev-vdW-DF2": [0.9, 1.14, 1.4, 3.5, 5.0], "r²SCAN+rVV10": [0.99, 1.22, 0.6, 2.8, 4.4], "optB88-vdW": [0.88, 1.16, 1.2, 3.3, 4.8], "RPBE": [0.83, 1.09, 2.0, 3.9, 5.3], "bonds_at_the_saddle": "Si–H 2.11 Å", "log10_prefactor": 13.5}, {"step": "SiH* + Cl* → SiHCl*", "times": "4", "note": "Its lowest proposed path only rose, with no saddle, so the barrier is a lower bound for that path.", "rev-vdW-DF2": [1.1, 1.25, -0.4, 2.0, 3.6], "r²SCAN+rVV10": [1.14, 1.33, -1.2, 1.3, 3.0], "optB88-vdW": [1.07, 1.19, 0.3, 2.5, 4.1], "RPBE": [0.89, 1.04, 1.9, 3.8, 5.2], "log10_prefactor": 13.0}, {"step": "SiHCl* + H* → SiH2Cl*", "times": "4", "rev-vdW-DF2": [0.84, 1.22, 0.3, 2.6, 4.2], "r²SCAN+rVV10": [0.84, 1.37, -1.3, 1.3, 3.1], "optB88-vdW": [0.83, 1.2, 0.5, 2.8, 4.3], "RPBE": [0.76, 1.27, -0.2, 2.2, 3.8], "bonds_at_the_saddle": "Si–H 2.04 Å", "log10_prefactor": 13.3}, {"step": "SiH2Cl* + H* → SiH3Cl*, with no saddle by assumption", "times": "4", "note": "Many starts of SiH3Cl* fell apart as they relaxed on the learned potential PET-MAD, so the simulation lets it split and rejoin with no saddle, beside any path that has one. DFT didn't test that.", "reaction_energy_eV": {"rev-vdW-DF2": 1.08, "r²SCAN+rVV10": 1.15, "optB88-vdW": 1.05, "RPBE": 0.99}}, {"step": "SiH3Cl* → SiH3Cl(g)", "times": "4", "rev-vdW-DF2": [2.65, 2.65, -10.9, -6.1, -2.8], "r²SCAN+rVV10": [2.79, 2.79, -12.5, -7.4, -3.8], "optB88-vdW": [2.54, 2.54, -9.8, -5.2, -2.0], "RPBE": [1.71, 1.71, -0.9, 2.2, 4.3], "log10_prefactor": 17.2}]}, {"dose": "SiH3CH3", "sum": "5 cyclo[CCCCHCH]* + 7 SiH3CH3(g) → 5 CpH(g) + 7/2 C2H4(g) + 7 Si* + 8 H*", "steps": [{"step": "SiH3CH3(g) → SiH3CH3*", "times": "7", "rev-vdW-DF2": [-2.5, 0.0, 5.1, 5.0, 5.0], "r²SCAN+rVV10": [-2.66, 0.0, 5.1, 5.0, 5.0], "optB88-vdW": [-2.37, 0.0, 5.1, 5.0, 5.0], "RPBE": [-1.66, 0.0, 5.1, 5.0, 5.0]}, {"step": "SiH3CH3* → SiH2CH3* + H*", "times": "7", "rev-vdW-DF2": [-1.05, 0.43, 9.0, 9.7, 10.3], "r²SCAN+rVV10": [-1.11, 0.49, 8.3, 9.2, 9.8], "optB88-vdW": [-1.03, 0.43, 8.9, 9.7, 10.2], "RPBE": [-0.86, 0.49, 8.2, 9.1, 9.7], "bonds_at_the_saddle": "Si–H 2.81 Å", "log10_prefactor": 13.5}, {"step": "SiH2CH3* → SiHCH3* + H*", "times": "7", "rev-vdW-DF2": [-0.54, 0.66, 6.1, 7.3, 8.1], "r²SCAN+rVV10": [-0.56, 0.78, 4.9, 6.3, 7.2], "optB88-vdW": [-0.52, 0.69, 5.9, 7.1, 8.0], "RPBE": [-0.44, 0.83, 4.3, 5.8, 6.9], "bonds_at_the_saddle": "Si–H 1.97 Å", "log10_prefactor": 13.1}, {"step": "SiHCH3* → SiCH3* + H*", "times": "7", "rev-vdW-DF2": [-0.84, 0.35, 10.8, 11.4, 11.8], "r²SCAN+rVV10": [-0.88, 0.35, 10.8, 11.4, 11.9], "optB88-vdW": [-0.8, 0.38, 10.4, 11.1, 11.6], "RPBE": [0.2, 12.4, 12.7, 13.0], "bonds_at_the_saddle": "Si–H 2.14 Å", "log10_prefactor": 14.5}, {"step": "SiCH3* → CH3* + Si*", "times": "7", "rev-vdW-DF2": [-0.57, 1.09, 2.1, 4.1, 5.5], "r²SCAN+rVV10": [-0.6, 1.15, 1.5, 3.6, 5.1], "optB88-vdW": [-0.54, 1.03, 2.8, 4.7, 6.0], "RPBE": [-0.33, 1.07, 2.4, 4.3, 5.7], "bonds_at_the_saddle": "C–Si 2.85 Å", "log10_prefactor": 13.7}, {"step": "CH3* → CH2* + H*", "times": "7", "rev-vdW-DF2": [-0.64, 1.09, 3.4, 5.2, 6.5], "r²SCAN+rVV10": [-0.66, 1.12, 3.1, 4.9, 6.2], "optB88-vdW": [-0.59, 1.14, 2.8, 4.7, 6.1], "RPBE": [-0.45, 1.13, 2.9, 4.8, 6.1], "bonds_at_the_saddle": "C–H 1.54 Å", "log10_prefactor": 14.8}, {"step": "cyclo[CCCCHCH]* + H* → cyclo[CCCHCHCH]*", "times": "5", "rev-vdW-DF2": [0.99, 2.27, -10.6, -6.4, -3.4], "r²SCAN+rVV10": [1.05, 2.41, -12.0, -7.6, -4.5], "optB88-vdW": [0.93, 2.3, -10.9, -6.6, -3.6], "RPBE": [0.78, 2.22, -10.0, -5.9, -3.0], "bonds_at_the_saddle": "C–H 1.68 Å", "log10_prefactor": 13.6}, {"step": "cyclo[CCCHCHCH]* + H* → cyclo[CCHCHCHCH]*", "times": "5", "rev-vdW-DF2": [1.62, 1.91, -6.7, -3.2, -0.8], "r²SCAN+rVV10": [1.73, 2.04, -8.1, -4.3, -1.7], "optB88-vdW": [1.61, 1.95, -7.1, -3.6, -1.0], "RPBE": [1.49, 1.86, -6.1, -2.7, -0.3], "bonds_at_the_saddle": "C–H 1.44 Å", "log10_prefactor": 13.6}, {"step": "2 CH2* → C2H4*", "times": "7/2", "rev-vdW-DF2": [0.51, 1.75, -7.0, -3.7, -1.3], "r²SCAN+rVV10": [0.52, 1.85, -8.0, -4.5, -2.1], "optB88-vdW": [0.42, 1.67, -6.2, -3.0, -0.8], "RPBE": [0.17, 1.54, -4.8, -1.8, 0.2], "bonds_at_the_saddle": "C–C 2.28 Å", "log10_prefactor": 11.7}, {"step": "C2H4* → C2H4(g)", "times": "7/2", "rev-vdW-DF2": [1.95, 1.95, -3.6, 0.0, 2.5], "r²SCAN+rVV10": [2.11, 2.11, -5.4, -1.5, 1.2], "optB88-vdW": [1.86, 1.86, -2.7, 0.7, 3.1], "RPBE": [1.07, 1.07, 5.8, 7.7, 9.1], "log10_prefactor": 17.1}, {"step": "Ti(Cp)* → Ti* + (Cp)*", "times": "5", "rev-vdW-DF2": [0.49, 1.3, -0.8, 1.5, 3.2], "r²SCAN+rVV10": [0.65, 1.46, -2.5, 0.1, 1.9], "optB88-vdW": [0.61, 1.35, -1.3, 1.1, 2.8], "RPBE": [1.07, 1.82, -6.3, -3.1, -0.8], "bonds_at_the_saddle": "Ti–C 3.25 Å", "log10_prefactor": 12.9}, {"step": "(Cp)* + H* → CpH*", "times": "5", "rev-vdW-DF2": [1.38, 1.88, -6.7, -3.3, -0.8], "r²SCAN+rVV10": [1.42, 2.0, -8.0, -4.3, -1.7], "optB88-vdW": [1.42, 1.95, -7.5, -3.9, -1.4], "RPBE": [1.39, 1.88, -6.8, -3.3, -0.9], "bonds_at_the_saddle": "C–H 1.45 Å", "log10_prefactor": 13.3}, {"step": "CpH* → CpH(g)", "times": "5", "rev-vdW-DF2": [2.26, 2.26, -5.9, -1.8, 1.1], "r²SCAN+rVV10": [2.37, 2.37, -7.2, -2.8, 0.2], "optB88-vdW": [2.1, 2.1, -4.2, -0.4, 2.3], "RPBE": [9.9, 11.3, 12.2], "log10_prefactor": 18.1}, {"step": "Ti* + cyclo[CCHCHCHCH]* → Ti(cyclo[CCHCHCHCH])*", "times": "5", "rev-vdW-DF2": [-0.32, 0.43, 7.9, 8.7, 9.2], "r²SCAN+rVV10": [-0.43, 0.47, 7.4, 8.3, 8.9], "optB88-vdW": [-0.36, 0.38, 8.4, 9.1, 9.6], "RPBE": [-0.55, 0.39, 8.3, 9.0, 9.6], "bonds_at_the_saddle": "Ti–C 3.96 Å", "log10_prefactor": 12.5}, {"step": "Ti(cyclo[CCHCHCHCH])* + H* → Ti(Cp)*", "times": "5", "rev-vdW-DF2": [0.74, 1.51, -2.7, 0.2, 2.2], "r²SCAN+rVV10": [0.78, 1.62, -3.8, -0.8, 1.4], "optB88-vdW": [0.58, 1.46, -2.1, 0.6, 2.5], "RPBE": [0.17, 1.25, 0.1, 2.4, 4.1], "bonds_at_the_saddle": "C–H 1.52 Å", "log10_prefactor": 13.5}]}]}, "competing_reactions": {"fastest_steps_of_each_reactant_and_ligand": {"TiCpCl3*": [{"step": "TiCpCl3* → TiCpCl2* + Cl*", "note": "Its top isn't a converged saddle, but is held where a learned potential's was.", "rev-vdW-DF2": [-2.63, 0.01, 12.1, 12.1, 12.1], "r²SCAN+rVV10": [-2.61, 0.01, 12.1, 12.1, 12.1], "optB88-vdW": [-2.4, 0.01, 12.2, 12.2, 12.2], "RPBE": [-1.79, 0.0, 12.3, 12.3, 12.3], "log10_prefactor": 12.2}, {"step": "TiCpCl3* → Ti(cyclo[CCHCHCHCH])Cl3* + H*", "note": "Its lowest proposed path had no saddle. Any further barrier is the height of a pose on that path over the lowest one.", "rev-vdW-DF2": [-2.32, 6.0, 7.2, 8.0], "r²SCAN+rVV10": [-2.31, 0.76, 6.2, 7.3, 8.1], "optB88-vdW": [-2.06, 6.1, 7.2, 8.1], "RPBE": [-1.33, 0.84, 5.4, 6.7, 7.6], "log10_prefactor": 14.0}, {"step": "TiCpCl3* → TiCl3* + (Cp)*", "rev-vdW-DF2": [-1.88, 1.34, -0.1, 2.3, 4.0], "r²SCAN+rVV10": [-1.84, 1.42, -0.9, 1.6, 3.4], "optB88-vdW": [-1.69, 1.3, 0.3, 2.6, 4.2], "RPBE": [-1.31, 1.49, -1.7, 1.0, 2.9], "bonds_at_the_saddle": "Ti–C 2.25 Å", "log10_prefactor": 14.0}, {"step": "TiCpCl3* → TiCpCl3(g)", "rev-vdW-DF2": [2.57, 2.57, -8.2, -3.6, -0.4], "r²SCAN+rVV10": [2.69, 2.69, -9.5, -4.7, -1.4], "optB88-vdW": [2.6, 2.6, -8.5, -3.9, -0.7], "RPBE": [1.03, 1.03, 8.1, 9.9, 11.0], "log10_prefactor": 19.0}], "SiH3CH3*": [{"step": "SiH3CH3* → SiH2CH3* + H*", "values": "as above"}, {"step": "SiH3CH3* → SiH3* + CH3*", "rev-vdW-DF2": [-0.6, 1.16, 1.1, 3.2, 4.7], "r²SCAN+rVV10": [-0.6, 1.26, 0.1, 2.3, 4.0], "optB88-vdW": [-0.57, 1.12, 1.5, 3.6, 5.0], "RPBE": [-0.27, 1.29, -0.2, 2.1, 3.8], "bonds_at_the_saddle": "C–Si 3.13 Å", "log10_prefactor": 13.4}, {"step": "SiH3CH3* → SiH3CH3(g)", "rev-vdW-DF2": [2.5, 2.5, -9.1, -4.6, -1.4], "r²SCAN+rVV10": [2.66, 2.66, -10.9, -6.0, -2.6], "optB88-vdW": [2.37, 2.37, -7.8, -3.5, -0.5], "RPBE": [1.66, 1.66, -0.2, 2.8, 4.9], "log10_prefactor": 17.4}], "(Cp)*": [{"step": "(Cp)* → cyclo[CCHCHCHCH]* + H*", "rev-vdW-DF2": [-0.9, 0.76, 6.1, 7.3, 8.1], "r²SCAN+rVV10": [-1.01, 0.78, 5.9, 7.1, 8.0], "optB88-vdW": [-0.83, 0.82, 5.4, 6.8, 7.7], "RPBE": [-0.69, 0.85, 5.1, 6.5, 7.4], "bonds_at_the_saddle": "C–H 1.53 Å", "log10_prefactor": 14.0}]}, "the_precursor_alone": {"about": "One dose and purge of the precursor on the clean face at 400 °C, in rev-vdW-DF2's simulation.", "gases_given_off_less_taken_up_per_nm2": {"H2(g)": 4.7, "TiCpCl3(g)": -3.9, "TiCl4(g)": 2.8, "TiCl3(g)": 0.066}, "left_on_each_nm2": {"cyclo[CCCCHCH]*": 3.8, "H*": 2.1, "Ti*": 0.93}, "one_of_its_routes": "TiCpCl3(g) → 3/4 TiCl4(g) + 1/4 Ti* + cyclo[CCCCHCH]* + 3/2 H2(g)", "steps": [{"step": "TiCpCl3(g) → TiCpCl3*", "values": "as above"}, {"step": "TiCpCl3* → TiCpCl2* + Cl*, with no saddle by assumption", "note": "Many starts of TiCpCl3* fell apart as they relaxed on the learned potential PET-MAD, so the simulation lets it split and rejoin with no saddle, beside any path that has one. DFT didn't test that.", "reaction_energy_eV": {"rev-vdW-DF2": -2.63, "r²SCAN+rVV10": -2.61, "optB88-vdW": -2.4, "RPBE": -1.79}}, {"step": "TiCpCl2* → TiCpCl* + Cl*", "values": "as above"}, {"step": "TiCpCl* → Ti(Cp)* + Cl*", "values": "as above"}, {"step": "Ti(Cp)* → Ti(cyclo[CCHCHCHCH])* + H*", "values": "as above"}, {"step": "Ti(cyclo[CCHCHCHCH])* → Ti* + cyclo[CCHCHCHCH]*", "values": "as above"}, {"step": "cyclo[CCHCHCHCH]* → cyclo[CCCHCHCH]* + H*", "values": "as above"}, {"step": "cyclo[CCCHCHCH]* → cyclo[CCCCHCH]* + H*", "values": "as above"}, {"step": "Ti* + Cl* → TiCl*", "times": "3/4", "rev-vdW-DF2": [0.4, 0.86, 4.0, 5.6, 6.7], "r²SCAN+rVV10": [0.39, 0.9, 3.6, 5.3, 6.5], "optB88-vdW": [0.36, 0.82, 4.5, 6.0, 7.1], "RPBE": [0.2, 0.74, 5.3, 6.7, 7.6], "bonds_at_the_saddle": "Ti–Cl 2.94 Å", "log10_prefactor": 13.2}, {"step": "TiCl* + Cl* → TiCl2*", "times": "3/4", "rev-vdW-DF2": [0.51, 0.85, 4.0, 5.6, 6.7], "r²SCAN+rVV10": [0.51, 0.89, 3.6, 5.3, 6.4], "optB88-vdW": [0.47, 0.8, 4.6, 6.1, 7.1], "RPBE": [0.37, 0.74, 5.2, 6.6, 7.5], "bonds_at_the_saddle": "Ti–Cl 2.83 Å", "log10_prefactor": 13.1}, {"step": "TiCl2* + Cl* → TiCl3*", "times": "3/4", "rev-vdW-DF2": [0.57, 0.94, 3.1, 4.8, 6.0], "r²SCAN+rVV10": [0.56, 0.98, 2.7, 4.5, 5.8], "optB88-vdW": [0.53, 0.9, 3.5, 5.2, 6.4], "RPBE": [0.45, 0.88, 3.7, 5.4, 6.5], "bonds_at_the_saddle": "Ti–Cl 2.91 Å", "log10_prefactor": 13.1}, {"step": "TiCl3* + Cl* → TiCl4*, with no saddle by assumption", "times": "3/4", "note": "Many starts of TiCl4* fell apart as they relaxed on the learned potential PET-MAD, so the simulation lets it split and rejoin with no saddle, beside any path that has one. DFT didn't test that.", "reaction_energy_eV": {"rev-vdW-DF2": 2.29, "r²SCAN+rVV10": 2.37, "optB88-vdW": 2.17, "RPBE": 1.97}}, {"step": "TiCl4* → TiCl4(g)", "times": "3/4", "rev-vdW-DF2": [2.75, 2.75, -11.5, -6.6, -3.2], "r²SCAN+rVV10": [2.92, 2.92, -13.4, -8.1, -4.5], "optB88-vdW": [2.77, 2.77, -11.8, -6.8, -3.4], "RPBE": [1.37, 1.37, 3.1, 5.5, 7.1], "log10_prefactor": 17.6}, {"step": "2 H* → H2*", "times": "3/2", "rev-vdW-DF2": [2.3, 2.41, -12.1, -7.6, -4.4], "r²SCAN+rVV10": [2.49, 2.59, -14.1, -9.2, -5.8], "optB88-vdW": [2.28, 2.4, -12.1, -7.5, -4.4], "RPBE": [2.16, 2.29, -10.9, -6.5, -3.5], "bonds_at_the_saddle": "H–H 0.84 Å", "log10_prefactor": 13.6}, {"step": "H2* → H2(g)", "times": "3/2", "rev-vdW-DF2": [0.38, 0.38, 10.9, 11.4, 11.8], "r²SCAN+rVV10": [0.42, 0.42, 10.5, 11.1, 11.5], "optB88-vdW": [0.36, 0.36, 11.2, 11.7, 12.0], "RPBE": [0.17, 0.17, 13.0, 13.1, 13.1], "log10_prefactor": 14.8}]}, "by_thermodynamics": {"about": "Each reactant's most favourable overall reaction by itself or with the film, whatever its rate, among the calculated solids and this network's gases, by rev-vdW-DF2's free energy at 300 °C.", "TiCpCl3": {"reaction": "32/5 Ti5Si3(s) + TiCpCl3(g) → 24/5 Ti5Si4(s) + 3/2 TiCl2(s) + 5/2 TiH2(s) + 5 TiC(s)", "electronic energy, and free energy at 200, 300 and 400 °C with each gas at 1 bar, in eV": {"rev-vdW-DF2": [-9.52, -8.27, -7.92, -7.57], "r²SCAN+rVV10": [-9.93, -8.68, -8.33, -7.98], "optB88-vdW": [-10.07, -8.82, -8.47, -8.12], "RPBE": [-4.8, -3.56, -3.21, -2.85]}, "agreement": "The functionals agree on the sign at 300 °C, where they differ by up to 5.26 eV, or 75% of its mean size."}, "SiH3CH3": {"reaction": "21/5 Ti5Si3(s) + SiH3CH3(g) → 17/5 Ti5Si4(s) + 3 TiH2(s) + TiC(s)", "electronic energy, and free energy at 200, 300 and 400 °C with each gas at 1 bar, in eV": {"rev-vdW-DF2": [-4.46, -3.33, -3.07, -2.8], "r²SCAN+rVV10": [-4.53, -3.4, -3.13, -2.86], "optB88-vdW": [-4.53, -3.4, -3.14, -2.87], "RPBE": [-2.4, -1.27, -1.0, -0.74]}, "agreement": "The functionals agree on the sign at 300 °C, where they differ by up to 2.14 eV, or 83% of its mean size."}}, "decomposition_in_the_gas": {"method": "Single points in Gaussian bases in our DFT code, on PBE0-D3(BJ) structures, for the single steps that a search with the learned potential OrbMol-v2 found likeliest. Saddles have transition-state theory's rates, and bonds that break without one a ceiling, from rejoining at every collision. The rates are for 10 Pa of the vapour in 100 Pa of N2, and are forward ones alone, so less is lost where the products rejoin. Surfaces, chains and routes of several steps aren't counted, and can be far faster. Against 5 measured rates of silanes' and aluminium alkyls' eliminations at high pressure, the rates were off by a mean factor of 18.1 in ωB97M-V, 19.8 in PBE0-D3(BJ) and 86.0 in r²SCAN-D4. As free-energy barriers, in ωB97M-V, 8 differences between them of over 0.2 eV (0.68 on average) were 29% off, and 100% had the right sign. So ωB97M-V missed our pass mark (tenfold, with differences under 50% off and 85% right in sign). No transition metal's rate was checked, nor the slowing at low pressure. These rates aren't in the simulation.", "TiCpCl3": {"fastest_at_400_°C": "TiCpCl3 → TiCl3 + Cp", "doubts": ["Some of these results are doubtful; see the notes after them."], "log10 of a ceiling on the calculated channels' forward rate per second at 200, 300 and 400 °C": {"ωB97M-V": [-12.3, -6.8, -3.0], "PBE0-D3(BJ)": [-13.6, -7.9, -3.9], "r²SCAN-D4": [-15.0, -9.1, -4.9], "ωB97M(2)": [-17.0, -10.7, -6.3], "CCSD(T)": [-16.8, -10.5, -6.1]}, "notes_on_the_results": {"doubts": ["ωB97M-V's energy of TiCpCl3 → TiCl3 + Cp is 40 kJ/mol below CCSD(T)'s 346 (both electronic), so the main value is unsure."]}}, "SiH3CH3": {"fastest_at_400_°C": "SiH3CH3 → SiHCH3 + H2", "doubts": ["This molecule is one of the check's. At 915 °C and high pressure, ωB97M-V's rate for single molecules is 1.8 times too slow."], "log10 of the calculated channels' forward rate per second at 200, 300 and 400 °C": {"ωB97M-V": [-14.1, -9.2, -5.7], "PBE0-D3(BJ)": [-12.9, -8.2, -4.9], "r²SCAN-D4": [-12.6, -7.9, -4.7], "ωB97M(2)": [-15.1, -10.0, -6.4], "CCSD(T)": [-14.6, -9.5, -6.0]}}}}, "simulated_growth": {"about": "Simulated every 25 °C. Growth is the metal's atoms a nm² in the last cycle, and counts from 0.15. It's unlimited, as in chemical vapour deposition, if it's over 30 or if a dose of the precursor by itself still deposits over a quarter as much after 200 to 1,900 s of it, on the shared steps, which lack any traps or routes that this cycle's add. That deposit may then still be changing, by tenfold or more. What one reactant deposits otherwise is named at about that share, and etching is a net loss of the metal. Such rates assume an endless supply of gas. Self-limited growth needn't be saturated, since the cycle may clear the residues that stop a reactant by itself. A window is where growth is self-limited, the metal's share of the deposit is within 9 at.% of the film's, the precursor doesn't go on depositing with its residues, and no foreign solid is named. One is named only if it's favoured at the end of every dose (in unlimited growth, of the precursor's), among the elements and the incomplete set of compounds, nearly all binary, that were calculated. The face also has to hold over one atom a nm² of each of its foreign elements, even if only in whole ligands, so a solid may be favoured within a window too. Of several, the one that gains most for each of its atoms is named, though another may be more stable. All four functionals put every checked deposition from a halide, a carbonyl or RuO4 too far uphill, by about half of its enthalpy's mean size, so a lack of growth, or etching, may be false even where they agree.", "doubt": "The precursor's carbon has no sink in the model's main runs, so any that stays shuts the face, and limits the growth by assumption. A lack of deposition by the precursor alone, or a window's upper end, is therefore no sign that it's stable. In the other limit, if its carbon can also become graphite with no barrier, which may be too easy, the precursor alone still stops up to 650 °C in rev-vdW-DF2. Other residues, or fragments that don't reach bare C, can still shut the face, so that is no sign of stability either.", "rev-vdW-DF2": {"outcomes": {"50 to 200 °C": "no growth of Ti5Si3", "250 to 650 °C": "no growth of Ti5Si3, with solid SiC favoured"}, "°C": [100, 150, 200, 250, 300, 350, 400], "Ti in a cycle": [0, 0, 0, 0, 0, 0, 0], "Si in a cycle": [0, 0, 0.027, 0.0067, 0, 0, 0], "Ti from the precursor alone, with no sink for its carbon": [0, 0, 0, 0, 0, 0, 0], "Ti from the precursor alone, if its residues can form solids, and its carbon graphite, with no barrier": [0, 0, 0, 0, 0, 0, 0.017], "still_changing_in_the_last_cycle": "250 °C", "C left in broken ligands by its first dose": [7.5, 7.2, 7.1, 6.8, 6.6, 11, 19], "at_400_°C_where_the_cycles_give_no_growth": {"left_on_each_nm2": {"Si*": 17, "cyclo[CCCCHCH]*": 3.6, "H*": 2.1, "C*": 0.94}}}, "r²SCAN+rVV10": {"outcomes": {"50 to 250 °C": "no growth of Ti5Si3", "275 to 650 °C": "no growth of Ti5Si3, with solid SiC favoured"}, "°C": [100, 150, 200, 250, 300, 350, 400], "Ti in a cycle": [0, 0, 0, 0, 0, 0, 0], "Si in a cycle": [0, 0, 0, 0, 0, 0], "Ti from the precursor alone, with no sink for its carbon": [0, 0, 0, 0, 0, 0, 0], "Ti from the precursor alone, if its residues can form solids, and its carbon graphite, with no barrier": [0, 0, 0, 0, 0, 0, 0], "still_changing_in_the_last_cycle": "250 to 275 and 325 °C", "C left in broken ligands by its first dose": [7.5, 7.0, 7.1, 7.2, 6.2, 6.4, 11], "at_400_°C_where_the_cycles_give_no_growth": {"left_on_each_nm2": {"Si*": 17, "cyclo[CCCCHCH]*": 2.5, "H*": 2.1, "C*": 1.5}}}, "optB88-vdW": {"outcomes": {"50 to 200 °C": "no growth of Ti5Si3", "225 to 650 °C": "no growth of Ti5Si3, with solid SiC favoured"}, "°C": [100, 150, 200, 250, 300, 350, 400], "Ti in a cycle": [0, 0, 0, 0, 0, 0, 0], "Si in a cycle": [0, 0, 0.023, 0.041, 0, 0, 0], "Ti from the precursor alone, with no sink for its carbon": [0, 0, 0, 0, 0, 0, 0], "Ti from the precursor alone, if its residues can form solids, and its carbon graphite, with no barrier": [0, 0, 0, 0, 0, 0, 0], "still_changing_in_the_last_cycle": "250 to 275 °C", "C left in broken ligands by its first dose": [7.5, 7.1, 7.2, 7.0, 6.6, 8.5, 20], "at_400_°C_where_the_cycles_give_no_growth": {"left_on_each_nm2": {"Si*": 17, "cyclo[CCCCHCH]*": 3.9, "H*": 2.1, "C*": 0.52}}}, "RPBE": {"outcomes": {"50 to 250 °C": "no growth of Ti5Si3", "275 to 650 °C": "no growth of Ti5Si3, with solid SiC favoured"}, "°C": [100, 150, 200, 250, 300, 350, 400], "Ti in a cycle": [0, 0, 0.0056, 0, 0, 0, 0], "Si in a cycle": [0, 0, 0, 0, 0, 0], "Ti from the precursor alone, with no sink for its carbon": [0, 0, 0, 0, 0, 0, 0], "Ti from the precursor alone, if its residues can form solids, and its carbon graphite, with no barrier": [0, 0, 0, 0, 0, 0, 0], "still_changing_in_the_last_cycle": "200 and 250 °C", "C left in broken ligands by its first dose": [5.3, 5.4, 5.5, 6.2, 8.5, 11, 11], "at_400_°C_where_the_cycles_give_no_growth": {"left_on_each_nm2": {"Si*": 17, "H*": 1.7, "C*": 1.7, "cyclo[CCCCHCH]*": 1.3}}}, "rev-vdW-DF2, if every adsorbate crowds every other": {"50 to 75 °C": "no growth of Ti5Si3, with solid TiH2 favoured", "100 to 175 °C": "no growth of Ti5Si3", "200 to 525 °C": "no growth of Ti5Si3, with solid TiC favoured", "550 to 650 °C": "no growth of Ti5Si3, with solid SiC favoured"}, "rev-vdW-DF2, if a metal atom can join or leave the film with one halogen, as at a kink": {"50 to 200 °C": "no growth of Ti5Si3", "250 to 650 °C": "no growth of Ti5Si3, with solid SiC favoured"}}, "one_simulated_cycle": {"about": "Cycle 100 of rev-vdW-DF2's simulation at 400 °C, on each nm². Only the largest amounts are given.", "doses": [{"dose": "TiCpCl3", "gases_given_off_less_taken_up": {}, "left_after_its_purge": {"Si*": 17, "cyclo[CCCCHCH]*": 3.6, "H*": 2.1, "C*": 0.94, "CHCHC*": 0.24, "C2*": 0.1}, "change_in_solids": {}}, {"dose": "SiH3CH3", "gases_given_off_less_taken_up": {}, "left_after_its_purge": {"Si*": 17, "cyclo[CCCCHCH]*": 3.6, "H*": 2.1, "C*": 0.94, "CHCHC*": 0.24, "C2*": 0.1}, "change_in_solids": {}}]}, "simulated_window_up_to_400_°C": {"rev-vdW-DF2": "none", "r²SCAN+rVV10": "none", "optB88-vdW": "none", "RPBE": "none", "agreement": "No functional has one.", "rev-vdW-DF2, if every adsorbate crowds every other": "none", "rev-vdW-DF2, if a metal atom can join or leave the film with one halogen, as at a kink": "none"}}